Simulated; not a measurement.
{"formula": "FeCuZn3", "space_group": "P2_1/m", "property": "relaxed structure and formation energy", "method": {"name": "r²SCAN", "program": "dft", "known_error": "On magnetic metals in our tests, it missed measured formation enthalpies by 0.08 eV per atom and volumes by 2% on average. Its competing phases and elements may have used any of our builds. Put on one zero, their energies agreed within 0.13 meV per atom in nine of ten, but about one magnetic run in fifty ended in another state."}, "notes": ["A learned potential took the relaxation's first steps, and DFT finished it. No distortion of lower symmetry was looked for, except any that an order of spins or orbitals brings, so the crystal may be unstable against one.", "The hull is built from a list of measured and predicted phases of these elements, in the same method. Most of those were relaxed by a learned potential and then loosely by DFT, which in a few left the potential's cell as it was.", "In our tests the cohesive energies of 22 transition metals missed by 0.4 eV per atom on average, and a compound carries its elements' errors in proportion.", "The states at the Fermi level are averaged over about 0.1 eV.", "A label such as Zn1 counts that element's sites, in the structure's order.", "The formation energy is relative to ferromagnetic bcc Fe, fcc Cu and hcp Zn.", "Our list of phases has no other structure of this formula, so none was compared.", "r²SCAN puts the magnetic metals Cr, Fe and Co too low in energy beside many of their compounds, so one that has been made can seem unstable, most of all where that element is among its competing phases. In our tests, the formation energies of CoSb, Co₂P, Zr₂Co, HfCo₂, FeGe, FeSi and Cr₃Si lay about 0.1 to 0.2 eV per atom above measured ones, but those of Pt's alloys with Cr or Fe (CrPt₃, FePt, FePt₃ and Fe₃Pt) lay about as far below.", "r²SCAN can give a metal moments that are too large, or that the real one lacks, and can choose the wrong order."], "structure": {"cell": {"a": 4.656, "b": 4.205, "c": 6.948, "beta": 109.1}, "sites": [["Fe", "2e", 0.034, 0.25, 0.4121], ["Cu", "2e", 0.4358, 0.25, 0.2022], ["Zn", "2e", 0.2424, 0.25, 0.7997], ["Zn", "2e", 0.6379, 0.25, 0.5999], ["Zn", "2e", 0.8405, 0.25, 0.0093]], "relaxed_in": "r²SCAN", "before_relaxation": {"source": "a calculated one from the Alexandria database", "space_group": "P2_1/m", "cell": {"a": 4.733, "b": 4.239, "c": 7.002, "beta": 109.09}, "sites": [["Fe", "2e", 0.0271, 0.25, 0.4107], ["Cu", "2e", 0.4289, 0.25, 0.1998], ["Zn", "2e", 0.2418, 0.25, 0.7938], ["Zn", "2e", 0.6407, 0.25, 0.5951], ["Zn", "2e", 0.8412, 0.25, 0.0119]]}}, "values": {"formation_energy_eV_per_atom": -0.01, "energy_above_hull_meV_per_atom": 68, "cohesive_energy_eV_per_atom": 2.61, "band_gap_eV": 0.0, "states_at_fermi_level_per_eV_per_atom": 0.34, "unenhanced_sommerfeld_coefficient_mJ_per_K2_per_mol_of_atoms": 0.79, "density_g_per_cm3": 8.15, "volume_Å3_per_atom": 12.86, "magnetic_order": "antiferromagnetic", "kind_of_order_is_decided_in_this_method": true, "net_moment_μB_per_formula_unit": 0.0, "dimensions_of_bonding": 3, "is_polar": false, "nearest_neighbours_Å": {"Fe–Fe": 2.5, "Fe–Zn": 2.55, "Cu–Zn": 2.58, "Zn–Zn": 2.58}, "neighbours": {"Fe": "2 Fe at 2.50 Å, 8 Zn at 2.55 to 2.68 Å and 2 Cu at 2.69 and 2.72 Å [anticuboctahedron]", "Cu": "10 Zn at 2.58 to 2.65 Å and 2 Fe at 2.69 and 2.72 Å [anticuboctahedron]", "Zn1": "3 Fe (1 at 2.55 and 2 at 2.65 Å), 6 Zn at 2.58 to 2.72 Å and 3 Cu (2 at 2.58 and 1 at 2.64 Å) [anticuboctahedron]", "Zn2": "4 Fe (1 at 2.59, 2 at 2.62 and 1 at 2.68 Å), 3 Cu (2 at 2.60 and 1 at 2.61 Å) and 5 Zn at 2.61 to 2.70 Å [anticuboctahedron]", "Zn3": "7 Zn at 2.58 to 2.72 Å, 1 Fe at 2.64 Å and 4 Cu at 2.65 Å [anticuboctahedron]"}, "shortest_distances_of_other_pairs_Å": {"Cu–Cu": 3.71}, "lowest_mixture_of_other_formulas": [{"formula": "Cu17Zn35", "space_group": "P1", "share_of_atoms": 0.612, "formation_energy_eV_per_atom": -0.115, "structure_is_from": "the Materials Project"}, {"formula": "Fe4Zn9", "space_group": "I-43m", "share_of_atoms": 0.272, "formation_energy_eV_per_atom": -0.031, "structure_is_from": "the Materials Project"}, {"formula": "Fe", "share_of_atoms": 0.116}], "energy_above_that_mixture_meV_per_atom": 68}, "run_times": {"relaxation_and_ground_state": ["The learned potential PET-OMat, first guess at the structure, which DFT may not use (10 atoms): 8 s on 4 vCPUs (AMD EPYC).", "r²SCAN single point, 2 runs (10 atoms): 14 s (72 k-points, spin-polarised) and 15 s (324 k-points, light settings) on 4 vCPUs (AMD EPYC).", "r²SCAN single point, 18 runs (spin-polarised): from 10 s (10 atoms, 360 k-points, light settings) to 53 s (20 atoms, 162 k-points, light settings) on 16 vCPUs (AMD EPYC), summing to 7.6 min.", "r²SCAN relaxation, 4 runs (spin-polarised): from 20 s (10 atoms, 288 k-points, 6 steps) to 58 s (20 atoms, 144 k-points, 6 steps) on 16 vCPUs (AMD EPYC), summing to 2.5 min.", "r²SCAN single point with band energies (20 atoms, 336 k-points, bands at 252 k-points, spin-polarised): 74 s on 16 vCPUs (AMD EPYC).", "Together these used 3.1 vCPU-hours."]}}